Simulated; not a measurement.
{"material": "amorphous Hf₀.₇Ge₀.₃O₂ on GaN", "family": "amorphous insulators on GaN and silicon carbide", "design": {"channel": "GaN", "host": "Hf", "guest": "Ge", "share": 0.3, "nitrogen": 0}, "what": "one cell of amorphous Hf₀.₇Ge₀.₃O₂", "formula": "Hf24Ge10O68", "method": "Quenched from the melt with the learned potential PET-MAD, which also gave the vibrations, and relaxed with its cell in r²SCAN (our DFT code). The gap with vibrations is from one snapshot, so its difference from the gap at rest is noisy. A gap is at Γ. It passes over one filled level for every 20 anions, and up to as many empty ones that are spread over fewer than ten atoms. The optical permittivity is from r²SCAN in VASP.", "check_against_measurements": {"summary": "Barriers for holes were compared with 18 photoemission values from three groups, mostly of simple oxides on GaN. A change of insulator within one group's values was 0.63 eV off, against 1.03 eV for predicting no change, but among the metal oxides alone it was hardly better than predicting no change. Barriers for electrons failed the same check (1.6 eV off, no better than no change), and oxynitrides, the interface's own dipole and the other properties are unchecked.", "properties": {"barrier for holes": {"bar": "missed, with an error in a change of 0.63 eV, where 0.5 was allowed and predicting no change gives 1.03", "least_change_taken_as_resolved": "0.65 eV"}}, "failed": {"barrier for electrons": "an error in a change of 1.63 eV, against a bar of 0.50 and 1.60 for predicting no change"}}, "known_limit": "Against 12 measured cases on GaN and SiC, ten of this method's conduction edges were within about 0.8 eV, as often high as low. MgO's was about 3 eV too low, and that of an oxide of Al and Ti 1.5 eV too high. So a change in the barrier for electrons between insulators was no better than predicting none.", "caveats": ["By our own rule, a cell is partly crystallised if its cations' strongest Bragg peak is over half a perfect crystal's. Glassy ones have 0.15 to 0.4 of it, and some lie between.", "The hybrid's gaps of these glasses can miss those of real films by about 2 eV either way. Silica's is 9.9 eV against a measured 8.9 (Afanas'ev and Stesmans, 2000), and MgO's barriers on GaN are 2.3 eV for holes and 0.1 for electrons, against a measured 1.2 and 2.8 (Supardan and colleagues, 2019)."], "quench_ps": 13.8, "partly_crystallised": false, "density_g_cm3": 7.512, "optical_permittivity_zz": 3.812, "gap_ev": {"r2scan": 4.322, "hse06": 5.45, "dielectric_dependent_pbe0": 6.328, "dielectric_dependent_pbe0_with_vibrations": 6.138}, "cations": {"Ge": {"anions_around": 4.5, "median_bond_angstrom": 1.795}, "Hf": {"anions_around": 6.375, "median_bond_angstrom": 2.087}}, "largest_force_left_ev_angstrom": 0.048, "structure_from_learned_potential": {"lattice_angstrom": [[11.079, 0.0, 0.0], [0.0, 11.079, 0.0], [0.0, 0.0, 11.079]], "sites_fractional": [["Ge", 0.724, 0.643, 0.0614], ["O", 0.0396, 0.1001, 0.9134], ["Hf", 0.9035, 0.228, 0.822], ["O", 0.6713, 0.9933, 0.232], ["Hf", 0.0746, 0.209, 0.0574], ["O", 0.2576, 0.9401, 0.0071], ["O", 0.6744, 0.3139, 0.2057], ["Hf", 0.1492, 0.9674, 0.8379], ["O", 0.3104, 0.0531, 0.2375], ["O", 0.0722, 0.0673, 0.1763], ["O", 0.6202, 0.105, 0.0532], ["Hf", 0.3103, 0.6494, 0.8064], ["O", 0.7699, 0.8021, 0.4068], ["O", 0.8074, 0.5687, 0.4245], ["O", 0.332, 0.7856, 0.4733], ["Hf", 0.6069, 0.1549, 0.8569], ["Hf", 0.5229, 0.4148, 0.2069], ["Hf", 0.3517, 0.1955, 0.365], ["Ge", 0.5447, 0.5526, 0.6192], ["Ge", 0.3675, 0.6984, 0.3435], ["O", 0.7865, 0.0988, 0.7892], ["O", 0.2373, 0.324, 0.4196], ["O", 0.4771, 0.9084, 0.0862], ["O", 0.4321, 0.1609, 0.9329], ["O", 0.9753, 0.3388, 0.9698], ["O", 0.4578, 0.226, 0.2138], ["O", 0.9624, 0.4955, 0.2308], ["O", 0.0565, 0.4732, 0.448], ["O", 0.1969, 0.7915, 0.7895], ["Ge", 0.9482, 0.8263, 0.0151], ["O", 0.2525, 0.5815, 0.3805], ["Hf", 0.5725, 0.7856, 0.7924], ["Hf", 0.0112, 0.9376, 0.5022], ["Ge", 0.9109, 0.4595, 0.3781], ["O", 0.0921, 0.2866, 0.2272], ["O", 0.674, 0.5474, 0.181], ["O", 0.8395, 0.9339, 0.0341], ["Ge", 0.3551, 0.809, 0.0367], ["Ge", 0.7385, 0.9551, 0.3652], ["O", 0.1037, 0.8722, 0.3648], ["Hf", 0.6471, 0.6732, 0.3278], ["O", 0.2335, 0.2873, 0.9945], ["O", 0.614, 0.1529, 0.6596], ["Hf", 0.9762, 0.5132, 0.0348], ["O", 0.4528, 0.6695, 0.7002], ["O", 0.8181, 0.369, 0.7521], ["O", 0.6215, 0.6543, 0.5231], ["O", 0.6555, 0.7441, 0.9567], ["Hf", 0.8065, 0.7034, 0.5642], ["Hf", 0.4518, 0.9174, 0.4925], ["O", 0.4884, 0.2627, 0.4605], ["O", 0.2446, 0.3193, 0.6585], ["O", 0.2484, 0.1127, 0.7748], ["O", 0.5154, 0.8024, 0.3498], ["O", 0.8544, 0.9827, 0.5746], ["Hf", 0.9679, 0.1702, 0.3108], ["O", 0.8804, 0.1846, 0.139], ["O", 0.0738, 0.8172, 0.1027], ["O", 0.6146, 0.9656, 0.8593], ["Hf", 0.1571, 0.4503, 0.2811], ["Hf", 0.3204, 0.2766, 0.8245], ["O", 0.4073, 0.4889, 0.5694], ["O", 0.3137, 0.466, 0.8498], ["O", 0.8722, 0.6036, 0.7108], ["O", 0.0772, 0.1137, 0.4518], ["O", 0.7313, 0.8077, 0.693], ["O", 0.9909, 0.8424, 0.8607], ["O", 0.6314, 0.9955, 0.4754], ["Hf", 0.3072, 0.4686, 0.0348], ["O", 0.6329, 0.4174, 0.5921], ["Ge", 0.7728, 0.5085, 0.7968], ["Ge", 0.5473, 0.2861, 0.6032], ["O", 0.6343, 0.58, 0.7633], ["Hf", 0.4284, 0.0881, 0.0992], ["O", 0.4869, 0.4431, 0.0416], ["Hf", 0.0394, 0.6945, 0.7467], ["O", 0.3286, 0.4188, 0.2123], ["O", 0.7837, 0.5193, 0.9574], ["O", 0.179, 0.5913, 0.6743], ["Hf", 0.1595, 0.16, 0.61], ["O", 0.0447, 0.589, 0.8913], ["O", 0.9787, 0.7651, 0.5804], ["Hf", 0.1701, 0.9206, 0.2134], ["O", 0.489, 0.2959, 0.7572], ["O", 0.5179, 0.9032, 0.6554], ["O", 0.1076, 0.9818, 0.6544], ["O", 0.3411, 0.0654, 0.4921], ["O", 0.8859, 0.0119, 0.3541], ["O", 0.4154, 0.797, 0.8838], ["O", 0.1429, 0.509, 0.1053], ["Ge", 0.7328, 0.2209, 0.0996], ["O", 0.0165, 0.2212, 0.6874], ["O", 0.8782, 0.3062, 0.386], ["Hf", 0.6661, 0.9153, 0.065], ["O", 0.3096, 0.7776, 0.2041], ["O", 0.7303, 0.2626, 0.9449], ["O", 0.6941, 0.7658, 0.174], ["Hf", 0.2344, 0.4731, 0.5447], ["O", 0.3112, 0.6526, 0.9999], ["O", 0.8851, 0.6824, 0.0602], ["Hf", 0.7047, 0.9904, 0.6582], ["O", 0.4843, 0.581, 0.3075]]}, "structure_after_r2scan": {"lattice_angstrom": [[11.485, 0.108, -0.131], [0.108, 10.738, 0.294], [-0.131, 0.294, 10.942]], "sites_fractional": [["Ge", 0.7301, 0.6368, 0.0697], ["O", 0.0366, 0.0947, 0.9215], ["Hf", 0.8965, 0.2206, 0.8348], ["O", 0.7038, 0.0179, 0.2093], ["Hf", 0.0948, 0.2006, 0.0606], ["O", 0.2602, 0.9453, 0.0036], ["O", 0.6664, 0.2904, 0.217], ["Hf", 0.1419, 0.9669, 0.8405], ["O", 0.2826, 0.0666, 0.2159], ["O", 0.0563, 0.0615, 0.1807], ["O", 0.5961, 0.1053, 0.0441], ["Hf", 0.3153, 0.6513, 0.8121], ["O", 0.7707, 0.8056, 0.3903], ["O", 0.8138, 0.5809, 0.4367], ["O", 0.3537, 0.7763, 0.4716], ["Hf", 0.6067, 0.1596, 0.8474], ["Hf", 0.5262, 0.3923, 0.2362], ["Hf", 0.3332, 0.2016, 0.3437], ["Ge", 0.5465, 0.5584, 0.6173], ["Ge", 0.3787, 0.694, 0.3395], ["O", 0.7861, 0.0999, 0.77], ["O", 0.2249, 0.3205, 0.4363], ["O", 0.4746, 0.9095, 0.0866], ["O", 0.4348, 0.1496, 0.9047], ["O", 0.987, 0.3308, 0.9761], ["O", 0.4551, 0.2079, 0.208], ["O", 0.9724, 0.5054, 0.2394], ["O", 0.0648, 0.4918, 0.457], ["O", 0.1936, 0.7892, 0.804], ["Ge", 0.9393, 0.8313, 0.0059], ["O", 0.259, 0.5834, 0.3699], ["Hf", 0.5692, 0.7799, 0.7919], ["Hf", 0.0125, 0.9369, 0.5013], ["Ge", 0.9212, 0.4788, 0.3921], ["O", 0.0991, 0.2832, 0.2276], ["O", 0.6826, 0.5398, 0.1958], ["O", 0.8259, 0.9359, 0.0139], ["Ge", 0.3581, 0.8099, 0.0376], ["Ge", 0.7478, 0.9655, 0.3562], ["O", 0.1042, 0.8675, 0.3701], ["Hf", 0.6525, 0.671, 0.3311], ["O", 0.2585, 0.2595, 0.0062], ["O", 0.6074, 0.1581, 0.6441], ["Hf", 0.98, 0.5057, 0.0427], ["O", 0.4524, 0.6688, 0.7042], ["O", 0.8083, 0.368, 0.7621], ["O", 0.6251, 0.6709, 0.5281], ["O", 0.6499, 0.736, 0.9597], ["Hf", 0.8117, 0.7319, 0.5712], ["Hf", 0.4694, 0.9133, 0.4782], ["O", 0.4785, 0.2864, 0.4296], ["O", 0.2282, 0.3351, 0.6658], ["O", 0.2329, 0.1186, 0.7724], ["O", 0.5225, 0.8066, 0.3335], ["O", 0.8454, 0.929, 0.5719], ["Hf", 0.9654, 0.1853, 0.309], ["O", 0.8714, 0.1962, 0.1535], ["O", 0.0675, 0.8282, 0.0905], ["O", 0.6154, 0.9685, 0.8556], ["Hf", 0.1559, 0.4515, 0.2902], ["Hf", 0.3222, 0.2766, 0.8173], ["O", 0.4094, 0.4953, 0.5694], ["O", 0.3166, 0.4617, 0.8633], ["O", 0.8718, 0.6116, 0.7204], ["O", 0.0774, 0.1154, 0.452], ["O", 0.7252, 0.8052, 0.7108], ["O", 0.9864, 0.8423, 0.8516], ["O", 0.6403, 0.0023, 0.4607], ["Hf", 0.3138, 0.4571, 0.05], ["O", 0.6269, 0.4226, 0.5738], ["Ge", 0.7746, 0.5141, 0.8039], ["Ge", 0.5354, 0.2948, 0.5803], ["O", 0.6329, 0.5736, 0.7669], ["Hf", 0.4083, 0.092, 0.0808], ["O", 0.4845, 0.4389, 0.068], ["Hf", 0.0448, 0.691, 0.7493], ["O", 0.3236, 0.3916, 0.2321], ["O", 0.7878, 0.5126, 0.9678], ["O", 0.1899, 0.5989, 0.6804], ["Hf", 0.1361, 0.1817, 0.6124], ["O", 0.0432, 0.579, 0.8951], ["O", 0.9898, 0.7526, 0.5761], ["Hf", 0.1632, 0.9158, 0.2126], ["O", 0.477, 0.3016, 0.7339], ["O", 0.5281, 0.908, 0.6481], ["O", 0.0948, 0.9877, 0.6575], ["O", 0.3639, 0.0605, 0.463], ["O", 0.8877, 0.0256, 0.3702], ["O", 0.4162, 0.7996, 0.884], ["O", 0.1481, 0.4998, 0.1061], ["Ge", 0.7225, 0.1875, 0.1173], ["O", 0.0002, 0.2332, 0.6912], ["O", 0.8941, 0.3205, 0.4007], ["Hf", 0.6577, 0.9152, 0.051], ["O", 0.3104, 0.7803, 0.2037], ["O", 0.7376, 0.2341, 0.9532], ["O", 0.698, 0.7678, 0.1718], ["Hf", 0.2393, 0.4883, 0.5472], ["O", 0.3176, 0.6483, 0.009], ["O", 0.8854, 0.6819, 0.0596], ["Hf", 0.7027, 0.9911, 0.6526], ["O", 0.4911, 0.575, 0.3141]]}, "run_times": ["r²SCAN and HSE06 on the channel's crystal in our DFT code (4 atoms): 11 s on 16 vCPUs (Intel Xeon).", "melt, quench and vibrations of the glass with PET-MAD, 6 runs (102 atoms): 838 to 933 s each on 4 vCPUs (Intel Xeon).", "r²SCAN relaxation of the glass in our DFT code, 6 runs (102 atoms): 213 to 309 s each on 16 vCPUs (AMD EPYC).", "levels of the glass in our DFT code, once with HSE06 and twice with dielectric-dependent PBE0, 6 runs (102 atoms): 456 to 827 s each on 16 vCPUs (AMD EPYC, Intel Xeon).", "melt and quench of the insulator on the channel with PET-MAD, 10 runs (288 atoms): 649 to 4,787 s each on 16 vCPUs (AMD EPYC, Intel Xeon).", "r²SCAN relaxation of the stack in our DFT code, 10 runs (378 atoms): 371 to 829 s each on 16 vCPUs (AMD EPYC, Intel Xeon)."]}